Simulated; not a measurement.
{"formula": "Ca2Ag3Zn5", "space_group": "P-4m2", "property": "optical response and colour of a metal", "method": {"name": "r²SCAN", "program": "dft", "known_error": "In our tests on 21 metals, its reflectance near 633 nm missed the measured one by 4 percentage points in the median, but by 19 to 28 in copper, TiN and AuAl₂, and in an earlier test by 38 in VN."}, "notes": ["The spectrum is that of independent particles, without local fields or spin–orbit coupling. The free electrons' damping isn't calculated, but taken as 0.1 eV. The transitions between bands are smeared by 0.1 eV, and their lifetimes, which would smooth peaks and dips, are left out.", "A reflectance is a flat surface's at normal incidence, and the colour is that of its mirror reflection in daylight. They and ε are means over polarisations. The film is free-standing and has that mean ε, and the sunlight is AM1.5G. The sphere is far smaller than the wavelength, and a value for a range is a mean over photon energy.", "r²SCAN puts the filled d bands of Ag too high, so any transitions from them begin too low, in a true metal by some tenths of an eV.", "The lowest plasmon is taken as the first energy at which ε₁ rises through zero with an ε₂ under 2, or under 5 if that zero is sharp. The strongest peak of energy loss can lie far higher. Over 8 eV ε₁ often grazes zero, so the plasmon can be many eV wide, and another zero could have counted. Its energy hasn't been tested against measurement."], "structure": {"cell": {"a": 4.07, "c": 11.878}, "sites": [["Ca", "2g", 0, 0.5, 0.2675], ["Ag", "1a", 0, 0, 0], ["Ag", "2g", 0, 0.5, 0.8461], ["Zn", "1b", 0.5, 0.5, 0], ["Zn", "1c", 0.5, 0.5, 0.5], ["Zn", "1d", 0, 0, 0.5], ["Zn", "2g", 0, 0.5, 0.6289]], "relaxed_in": "r²SCAN", "starting_structure": "a calculated one from the Alexandria database"}, "values": {"unscreened_plasma_energy_of_free_electrons_eV": 5.7, "least_unscreened_plasma_energy_over_polarisations_eV": 4.11, "polarisation_of_plasmon_and_onset": "across c", "lowest_plasmon_eV": 9.83, "interband_onset_eV": null, "reflectance_percent": {"450 nm": 74, "550 nm": 82, "633 nm": 83, "650 nm": 83}, "permittivity_at_633_nm": {"ε1": -20, "ε2": 9.7}, "interband_ε2": {"0.5 eV": 133, "0.75 eV": 73, "1 eV": 39, "1.25 eV": 25, "1.5 eV": 17, "2 eV": 8.5, "3 eV": 3.6, "5 eV": 4.6}, "plasmonic_quality_−ε1/ε2_at_633_nm": 2.0, "colour_CIELAB": {"L*": 92, "a*": 0, "b*": 6, "C*": 6}, "sunlight_absorbed_by_an_opaque_piece_percent": 19, "daylight_through_a_10_nm_film_percent": 38, "width_of_hyperbolic_range_eV": 0.0, "absorption_of_a_small_sphere_in_water_um2_per_um3": {"400 to 700 nm": 24, "700 to 1350 nm": 2.4}, "mean_interband_ε2_from_800_to_2500_nm": 52}, "ground_state": {"method": "r²SCAN", "program": "dft", "energy_above_hull_meV_per_atom": 60, "magnetic_order": "none"}, "notes_on_the_results": {"notes": ["The free electrons' plasma energy is 5.70 eV (6.3 across c and 4.1 along c). The plasmon is given for light polarised across c, where the crystal conducts best. With the transitions between bands, the lowest plasmon lies at 9.83 eV, where that polarisation's ε₁ rises through zero and ε₂, with the free electrons' part, is 1.0.", "Up to 8 eV, the mean ε₂ of the transitions between bands has a local peak of 5.3 at 4.5 eV. For light polarised across c, the ε₂ of the transitions between bands is already over 1 at 0.3 eV, the lowest energy that is looked at, so no onset is given. A clear window, in which it stays under 1 just above the plasmon, is looked for only where the plasmon lies under 5 eV.", "Between 0.5 and 5 eV, a small sphere of it in water absorbs with its most prominent peak at 3.44 eV, where its cross-section for each volume is 105 μm² per μm³ and ε is −3.0 + 3.3i for the polarisation that absorbs most. The sphere's plasmon needs ε₁ near −3.5 and a small ε₂.", "From 0.36 eV to 0.50 eV, ε₁ is negative for one polarisation and positive for another. But to count as hyperbolic it has to be larger in size than ε₂ in both, and no such range is 0.05 eV wide. Within that stretch it comes nearest at 0.40 eV, where ε is −224 + 162i across c and 28 + 186i along c."]}, "run_times": {"this_property": ["r²SCAN single point with independent-particle optics (10 atoms, 324 k-points, 162-point k-mesh for the optics, 140 bands, k·p interpolation between the k-points): 3.1 min on 4 vCPUs (Intel Xeon)."]}}